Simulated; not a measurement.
{"formula": "SrSe2O5", "space_group": "P-1", "property": "Bader charges", "method": {"name": "r²SCAN, with Bader's analysis of the density", "program": "our DFT code", "known_error": "In our tests on over 100 crystals, our DFT code's and VASP's mean charges of an element differed by 0.01 e in the median, and by about 0.3 e at most, in perchlorates, where our DFT code's match a calculation with all the electrons."}, "notes": ["Sites are numbered by element in the order of the structure's list, and are given only where an element's atoms differ by 0.05 e or more.", "A Bader charge is not an oxidation state: in a salt it's usually smaller, and in an alloy it also counts how the atoms share the space.", "Our own script averages the atoms' charges, and gives any maximum of the density on a bond between two like atoms of a non-metal or metalloid to those atoms.", "The remaining notes are on the crystal's structure and ground state.", "The gap in r²SCAN is typically 20 to 30% too narrow, by our tests."], "structure": {"cell": {"a": 6.932, "b": 6.993, "c": 10.909, "alpha": 85.22, "beta": 81.45, "gamma": 79.67}, "sites": [["Sr", "2i", 0.1838, 0.1081, 0.2567], ["Sr", "2i", 0.3058, 0.142, 0.6079], ["Se", "2i", 0.0826, 0.6645, 0.1211], ["Se", "2i", 0.1987, 0.6607, 0.4589], ["Se", "2i", 0.3743, 0.2306, 0.9331], ["Se", "2i", 0.3822, 0.6654, 0.714], ["O", "2i", 0.0321, 0.2754, 0.4726], ["O", "2i", 0.038, 0.7887, 0.2513], ["O", "2i", 0.1629, 0.402, 0.877], ["O", "2i", 0.1852, 0.8385, 0.7339], ["O", "2i", 0.1973, 0.4472, 0.1645], ["O", "2i", 0.2598, 0.0683, 0.0199], ["O", "2i", 0.2928, 0.8673, 0.4459], ["O", "2i", 0.3163, 0.528, 0.5956], ["O", "2i", 0.4495, 0.212, 0.3691], ["O", "2i", 0.4696, 0.1297, 0.7991]], "relaxed_in": "r²SCAN", "starting_structure": "a calculated one from the Materials Project"}, "values": {"mean_charges_e": {"Sr": 1.7, "Se": 2.05, "O": -1.16}, "charges_of_unlike_sites_e": {"O1": -1.17, "O2": -1.19, "O3": -1.07, "O4": -1.18, "O5": -1.16, "O6": -1.15, "O7": -1.19, "O8": -1.09, "O9": -1.2, "O10": -1.2}, "mean_basin_volumes_Å3": {"Sr": 16.6, "Se": 16.6, "O": 15.7}}, "ground_state": {"method": "r²SCAN", "program": "our DFT code", "energy_above_hull_meV_per_atom": 0, "magnetic_order": "none"}, "run_times": {"this_property": ["Our DFT code, r²SCAN single point with Bader charges (32 atoms, 90 k-points): 26 s on 16 vCPUs (AMD EPYC)."]}}